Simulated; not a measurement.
{"formula": "Zn3Ti2O7", "space_group": "Cmc2_1", "property": "Seebeck coefficient against doping and temperature", "of": {"carriers": "holes"}, "method": {"name": "Boltzmann equation at a constant relaxation time, on HSE06's bands with spin–orbit coupling, as our own script fitted them to its levels and r²SCAN's", "program": "The DFT code and BoltzTraP2 26.3.1", "known_error": "In our only tests with gaps over 1 eV in r²SCAN, on three oxides and TiCoSb, whose gaps reach 2.2 eV, it fell short of all 14 measured coefficients, typically by a third. Our checks add no k-points between the lines that a note describes, so a value can occasionally be off by several times what they show, above all where many bands cross near an edge, as in a supercell."}, "notes": ["Each mass is that of one parabolic band with as many holes and the same conductivity or Seebeck coefficient.", "The values without an axis are for grains of all orientations side by side.", "While one sign of carrier conducts, the coefficient depends on how the relaxation time changes with energy, and not on its length. The second set of values has scattering in proportion to the density of states, which in doped crystals missed measurements by more, nearly always falling short, and sometimes had the wrong sign.", "Doping only moves the Fermi level in the static crystal's bands, which is crude at 10²¹ per cm³. Phonon drag and polarons are left out, and whether the crystal can be so doped or so heated isn't calculated.", "The remaining notes are on the crystal's structure and ground state.", "The gap in r²SCAN is typically 20 to 30% too narrow, by our tests."], "caution": "Some of these results are doubtful; see the notes after them.", "values": {"net_doping_per_cm3": [1e+18, 1e+19, 1e+20, 1e+21], "seebeck_coefficient_microvolt_per_K": {"300 K": [710, 512, 320, 160], "600 K": [841, 643, 446, 257], "900 K": [896, 698, 500, 305]}, "seebeck_coefficient_with_scattering_by_density_of_states_microvolt_per_K": {"300 K": [601, 403, 210, 52], "600 K": [740, 541, 345, 164], "900 K": [820, 622, 425, 236]}, "seebeck_coefficient_by_axis_microvolt_per_K": {"a": {"300 K": [686, 488, 296, 143], "600 K": [814, 616, 419, 231], "900 K": [867, 668, 470, 275]}, "b": {"300 K": [728, 530, 338, 180], "600 K": [873, 675, 477, 288], "900 K": [924, 726, 527, 331]}, "c": {"300 K": [727, 529, 336, 165], "600 K": [848, 650, 452, 261], "900 K": [902, 704, 506, 310]}}, "conductivity_over_relaxation_time_1e18_per_ohm_m_s": {"300 K": [0.0079, 0.079, 0.76, 5.9], "600 K": [0.0047, 0.047, 0.46, 4.3], "900 K": [0.0037, 0.037, 0.37, 3.6]}, "conductivity_over_relaxation_time_by_axis_1e18_per_ohm_m_s": {"a": {"300 K": [0.01, 0.1, 0.94, 6.4], "600 K": [0.0049, 0.048, 0.48, 4.3], "900 K": [0.0034, 0.034, 0.34, 3.2]}, "b": {"300 K": [0.0039, 0.039, 0.38, 3.1], "600 K": [0.0028, 0.028, 0.28, 2.7], "900 K": [0.0026, 0.026, 0.26, 2.6]}, "c": {"300 K": [0.0099, 0.099, 0.96, 8.1], "600 K": [0.0063, 0.063, 0.63, 5.9], "900 K": [0.0052, 0.052, 0.52, 5.0]}}, "fermi_level_below_the_valence_band_top_eV": {"300 K": [-0.14, -0.08, -0.02, 0.05], "600 K": [-0.37, -0.25, -0.13, -0.01], "900 K": [-0.62, -0.44, -0.27, -0.08]}, "conductivity_mass_in_electron_masses": {"300 K": [3.5, 3.6, 3.7, 4.8], "600 K": [6.0, 6.0, 6.1, 6.6], "900 K": [7.5, 7.5, 7.6, 7.8]}, "seebeck_mass_in_electron_masses": {"300 K": [5.3, 5.4, 5.5, 6.7], "600 K": [7.4, 7.4, 7.4, 7.7], "900 K": [7.6, 7.6, 7.6, 7.6]}, "highest_power_factor_over_relaxation_time_1e10_W_per_m_K2_s": {"300 K": 15, "600 K": 28, "900 K": 33}, "doping_at_that_power_factor_per_cm3": {"300 K": 1e+21, "600 K": 1e+21, "900 K": 1e+21}, "seebeck_coefficient_at_that_power_factor_microvolt_per_K": {"300 K": 160, "600 K": 257, "900 K": 305}, "gap_of_these_bands_eV": 4.24}, "structure": {"cell": {"a": 18.09, "b": 5.168, "c": 5.225}, "sites": [["Zn", "4a", 0, 0.2442, 0], ["Zn", "8b", 0.1991, 0.2717, 0.0772], ["Ti", "8b", 0.1037, 0.2527, 0.5421], ["O", "4a", 0, 0.1319, 0.5875], ["O", "8b", 0.0779, 0.4283, 0.2042], ["O", "8b", 0.1299, 0.0777, 0.8441], ["O", "8b", 0.2046, 0.3588, 0.4567]], "relaxed_in": "r²SCAN", "starting_structure": "a calculated one from the Alexandria database"}, "ground_state": {"method": "r²SCAN", "program": "dft", "energy_above_hull_meV_per_atom": 68, "magnetic_order": "none"}, "notes_on_the_results": {"notes": ["The bands are r²SCAN's, corrected by a fit to HSE06's own levels at 42 k-points. Near the edges the fit misses a point that is left out of it by about 7 meV, on average.", "The bands have a gap of 4.24 eV, against a gap of 2.96 eV in r²SCAN with spin–orbit coupling.", "Within 0.3 eV of their top, the valence bands have maxima at a point near k = (1, 0.42, 0) (2 valleys), at the zone-boundary point k = (1, 0, 0.5) (one valley, shared by 2 bands, 0.08 eV lower), at Γ (one valley, 0.08 eV lower), at the zone-boundary point k = (0.5, 0.5, 0) (2 valleys, 0.12 eV lower) and further off at other points. Here k is in the reciprocal axes of the conventional cell. Valleys with a barrier of under 15 meV between them count as one. Where two bands cross, the interpolation can make the crossing look like a valley.", "The sums count the calculated bands' states within 1.2 eV of the band edges, with BoltzTraP2's limit on the Fermi function's argument (fd._FD_XMAX) set to 60. For the second set, our script finds the mean squared velocity at each energy in bins of 0.005 meV, on up to eight randomly shifted k-meshes.", "BoltzTraP2 interpolated the bands from 426 k-points that symmetry leaves distinct, and misses further points near the edges by about 2 meV. The crystal's lattice planes lie up to 9.0 Å apart, so each k-point near a band edge was put on a line of 16 across the zone, at right angles to those planes. As a check, the sums were repeated with lines of half as many, and with a Fourier series that is smoother from one line to the next, each time with other random shifts. That changes the given tables of Seebeck coefficients and conductivities by 3% or less, with a coefficient's size taken as at least 86 μV/K and at most 500.", "The highest power factor is sought among the dopings of 10¹⁷ to 10²¹ per cm³ that give the coefficient the carriers' own sign, and leave the Fermi level within 0.5 eV of the gap. At 300, 600 and 900 K it is still rising at one of those limits."]}, "run_times": {"this_property": ["r²SCAN+SOC single point with band energies, 5 runs (24 atoms, 36 k-points): from 20 s (bands at 12 k-points) to 57 s (bands at 57 k-points) on 16 vCPUs (AMD EPYC), summing to 3.2 min.", "Gaussian-process model of a hybrid's correction to the bands, 3 runs: 2 s each on 4 vCPUs (Intel Xeon), summing to 6 s.", "HSE06+SOC single point with band energies, 5 runs (24 atoms, 36 k-points, bands at 6 k-points, light settings): 2.8 to 3.7 min each on 32 vCPUs (AMD EPYC), summing to 16 min.", "r²SCAN+SOC single point with band energies, 5 runs (24 atoms, 36 k-points): from 2.0 min to 3.0 min (both of those: bands at 61 k-points) on 16 vCPUs (Intel Xeon), summing to 12 min.", "BoltzTraP2, band interpolation and Boltzmann transport, 3 runs (24 atoms, 52 bands): from 76 s (220 irreducible k-points) to 89 s (426 irreducible k-points) on 4 vCPUs (AMD EPYC), summing to 4.0 min.", "BoltzTraP2, band interpolation and search for valleys (24 atoms, 52 bands, 125 irreducible k-points): 4 s on 4 vCPUs (AMD EPYC).", "Together these used 13 vCPU-hours."]}}